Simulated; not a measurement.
{"formula": "Sr3Cu2Sc2O5S2", "space_group": "I4/mmm", "property": "band gap under pressure", "method": {"name": "r²SCAN, from cells of slightly less and more volume with the shape and atoms relaxed, at 0 K", "program": "dft", "known_error": "In our tests of r²SCAN on nine mostly stiff crystals without moments, the gap's dE/d ln V was on average 1.0 eV from the measured one and its dE/dP 7 meV per GPa, though a soft crystal's error per GPa can be many times that."}, "notes": ["The remaining notes are on the crystal's structure and ground state.", "r²SCAN puts Cu's and Ag's filled d levels too high, so such a compound's gap is typically 0.8 to 1.5 eV too narrow, and can close."], "values": {"gap_slope_with_pressure_meV_per_GPa": 76.3, "gap_slope_with_log_volume_eV": -7.29, "least_direct_gap_slope_with_log_volume_eV": -7.29, "hydrostatic_bulk_modulus_GPa": 95.6}, "structure": {"cell": {"a": 4.068, "c": 25.936}, "sites": [["Sr", "2a", 0, 0, 0], ["Sr", "4e", 0, 0, 0.1445], ["Cu", "4d", 0, 0.5, 0.25], ["Sc", "4e", 0, 0, 0.4237], ["O", "2b", 0, 0, 0.5], ["O", "8g", 0, 0.5, 0.0864], ["S", "4e", 0, 0, 0.3009]], "relaxed_in": "r²SCAN", "starting_structure": "a measured one from the Crystallography Open Database"}, "ground_state": {"method": "r²SCAN", "program": "dft", "energy_above_hull_meV_per_atom": 46, "band_gap_eV": 2.26, "magnetic_order": "none"}, "notes_on_the_results": {"notes": ["With 2% less and more volume (steps of 0.02 in ln V), and the shape and atoms relaxed, the pressure changes by +2.00 and −1.82 GPa, which is a bulk modulus of 95.6 GPa. Each 1% of volume changes a by 0.20% and c by 0.60%.", "The r²SCAN gap changes by +147 meV when squeezed and by −144 meV when stretched, so dE/d ln V is −7.29 eV and dE/dP is 76.3 meV per GPa.", "The gap stays direct, so the least direct gap has nearly the same slope."]}, "run_times": {"this_property": ["r²SCAN relaxation in a fixed cell, 5 runs (14 atoms, 243 k-points): from 7 s (1 step) to 15 s (4 steps) on 16 vCPUs (AMD EPYC), summing to 54 s.", "r²SCAN single point with band energies, 3 runs (14 atoms, 49 k-points, bands at 26 k-points): 14 s each on 4 vCPUs (AMD EPYC), summing to 42 s.", "Together these used 17 vCPU-minutes."]}}